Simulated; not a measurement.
{"material": "amorphous SiO₂/largely crystalline HfO₂ with an oxide layer of 50% Gd and 50% La", "family": "dipole layers between amorphous silica and largely crystalline hafnia", "design": {"dopant": "La", "codopant": "Gd", "share": 50}, "added_cations_1e14_per_cm2": {"Gd": 3.63, "La": 3.63}, "method": "Learned potentials made this structure. NEP89 quenched the two films, and PET-MAD relaxed them, and then, with every mass set to 25 u, melted the middle of the stack at 5000 K, held it at 3200 K for 4.5 ps, cooled it to 1400 K in 9 ps and then to 100 K, and relaxed it. r²SCAN in VASP at 420 eV (PAW, Γ point, dipole correction) then relaxed it for up to 12 steps, towards 0.12 eV/Å. Atoms tagged 0 stayed where the potentials put them, and those tagged 2 moved as one body. A threshold shift is the vacuum step of a blank, which is the same stack with a layer of HfO₂, less this stack's. The learned potential is poor for open 4f shells, so it melted Y in place of Gd, and only the DFT relaxation tells the two apart. There Gd is trivalent, with its 4f electrons held in the core, so their levels are left out of the gap. Our DFT code has no PAW file of Eu, Gd or Yb with 4f in the core, so VASP calculated these cells. The undoped ones are our DFT code's.", "check_against_measurements": "This method missed its check: for six elements, differences between mean shifts were 0.32 V off, where 0.25 was allowed and predicting no change gives 0.44. That supports a large change's direction, and not its size. The other quantities are unchecked. Measured with Gd alone, in other stacks: about −0.35 V from a cap of unknown dose, though +0.11 V without the gate's silicon overlayer (Caraveo-Frescas et al., Applied Physics Letters, 2012).", "limits": "There is no silicon channel, gate metal or fixed charge, and the layer was put at the interface by hand. The potentials have no explicit long-range electrostatics. PET-MAD's energies favour large dipoles more than r²SCAN's do, so it probably exaggerates differences between layers. The slab's free faces can set its gap. The melt's height is fixed by an assumed volume for each oxide, which the added thickness mostly repeats.", "note": "This is one small glass. Its step scatters from glass to glass by 0.6 to 1.2 V, depending on the layer, so only the mean of many is a prediction. A state's shares are of its weight inside VASP's PAW spheres, and another division would give other shares.", "zero_of_the_shifts": "The blank only adds HfO₂ to HfO₂, which should shift nothing, yet its vacuum step lies 0.26 ± 0.05 V from that of the stack with no layer, for an unknown cause. So the zero of these shifts is unsure by about that much, and those from the blank were mostly more negative than the measured ones.", "threshold_shift_of_all_cells_V": {"mean": -0.617, "standard_error": 0.077, "cells": 128, "mean_from_the_stack_with_no_layer": -0.352}, "r2SCAN": {"vacuum_step_hafnia_less_silica_eV": -0.31, "slab_gap_eV": 3.73, "highest_filled_state_shares": {"O": 0.94, "Si": 0.0, "Hf": 0.05, "Gd": 0.01, "La": 0.01}, "lowest_empty_state_shares": {"O": 0.09, "Si": 0.01, "Hf": 0.1, "Gd": 0.02, "La": 0.78}, "threshold_shift_V": -1.041, "largest_force_left_eV_per_angstrom": 0.483, "dopants": {"Gd": {"effective_coordination_number": 5.86, "oxygen_bond_angstrom": 2.326, "share_of_its_oxygens_on_Si": 0.5, "share_of_its_oxygens_on_Hf": 0.5}, "La": {"effective_coordination_number": 5.15, "oxygen_bond_angstrom": 2.427, "share_of_its_oxygens_on_Si": 0.48, "share_of_its_oxygens_on_Hf": 0.57}}, "Si_O_Si_bridges": 41, "oxygens_on_one_Si": 14, "O_O_bonds": 0}, "structure_from_the_learned_potentials": {"cell_angstrom": [10.5, 10.5, 29.0], "elements": "O O O O Si O O Si O Si O Si O O O O O Si Si O O Si Si Si O Si O O O Si O O O Si Si O O O Si O Si O O Si O Si O O Si O O O O O Si O O O O O O Si O Si Si O O O Si O O Si O O Hf O O O O O Hf O Hf Hf O O O Hf Hf O Hf Hf O O Hf Hf O O O O O O O O O Hf O O Hf Hf O O O O O O O Hf O O O Hf Hf Hf O Hf Hf O O O Hf O O O Hf O O O Hf O Hf O Hf O O Gd Gd La O O O La La Gd La O Gd O O O O O O O", "tags": "11101010110011101010101001111111010100000111000000000001100111001111000111221212221211212222211111112212122121221211212111211122221221122111212211111111111111111111", "positions_angstrom": [[2.666, 5.41, 11.55], [7.669, 7.944, 9.804], [2.716, 9.571, 14.83], [5.884, 2.443, 5.436], [1.18, 9.237, 14.289], [0.564, 1.267, 5.351], [6.81, 1.161, 12.663], [8.22, 1.629, 8.236], [9.072, 6.014, 9.044], [2.945, 5.875, 10.06], [4.979, 0.571, 7.202], [3.121, 4.092, 7.619], [6.384, 9.444, 11.386], [0.46, 8.794, 10.004], [8.271, 4.955, 11.418], [8.508, 2.124, 5.197], [9.008, 8.905, 11.832], [9.2, 8.319, 5.813], [1.559, 8.234, 8.943], [8.0, 7.351, 5.207], [5.602, 1.036, 9.675], [5.835, 0.018, 8.455], [7.517, 8.298, 11.409], [1.862, 1.843, 8.713], [3.276, 1.653, 5.567], [4.29, 8.017, 8.904], [8.572, 2.207, 9.78], [3.39, 4.747, 9.045], [4.276, 1.435, 15.732], [2.594, 4.443, 15.364], [10.498, 4.218, 10.344], [1.728, 6.67, 9.363], [7.012, 6.582, 7.484], [9.466, 5.5, 10.512], [3.934, 6.487, 6.106], [3.002, 8.947, 9.224], [9.583, 1.3, 7.433], [5.411, 6.386, 5.412], [4.66, 1.943, 6.386], [0.157, 7.94, 5.164], [6.974, 6.236, 5.883], [1.037, 8.756, 12.663], [3.073, 1.722, 9.743], [10.05, 2.611, 10.502], [1.915, 0.639, 7.622], [9.534, 1.0, 5.83], [1.792, 3.168, 7.751], [2.84, 7.321, 5.247], [8.152, 7.243, 8.445], [7.395, 0.229, 8.048], [2.162, 9.77, 5.361], [4.149, 7.168, 7.548], [7.429, 4.682, 5.565], [3.195, 5.057, 6.331], [1.643, 8.293, 5.744], [4.854, 3.091, 11.135], [4.279, 6.925, 10.16], [9.048, 9.944, 5.562], [7.467, 2.858, 7.478], [7.032, 7.17, 12.434], [4.34, 0.57, 11.85], [5.733, 10.467, 12.47], [4.41, 3.12, 7.475], [1.981, 0.748, 5.976], [4.415, 1.666, 10.62], [0.571, 1.729, 9.647], [5.552, 8.972, 8.732], [0.549, 8.022, 15.127], [7.337, 3.072, 5.87], [9.196, 7.953, 7.416], [1.437, 8.235, 7.341], [10.492, 8.29, 11.511], [1.709, 5.152, 16.552], [9.13, 7.512, 18.022], [2.168, 0.532, 23.408], [0.416, 6.931, 23.832], [4.181, 0.475, 19.384], [2.172, 9.779, 21.824], [5.918, 7.131, 18.018], [5.669, 9.786, 21.82], [9.167, 0.534, 23.406], [5.668, 7.259, 22.021], [5.342, 9.394, 18.768], [5.668, 0.536, 23.404], [5.916, 2.682, 17.906], [6.688, 4.827, 15.957], [5.668, 2.009, 22.014], [4.683, 10.041, 15.616], [7.419, 8.373, 22.304], [7.419, 4.491, 23.777], [5.668, 5.786, 23.409], [0.42, 3.119, 22.306], [3.92, 4.49, 23.78], [10.496, 5.369, 19.633], [7.87, 0.741, 17.471], [7.606, 6.089, 17.204], [4.435, 8.081, 20.032], [3.824, 2.879, 20.238], [2.249, 2.58, 18.159], [1.297, 7.468, 17.554], [0.418, 4.489, 23.777], [9.169, 7.254, 22.011], [9.425, 10.114, 17.184], [7.421, 6.933, 23.831], [7.31, 7.855, 20.248], [7.419, 3.123, 22.303], [2.168, 7.252, 22.018], [10.297, 5.373, 14.301], [3.917, 8.371, 22.308], [9.15, 6.852, 19.9], [7.419, 9.741, 23.779], [0.417, 9.738, 23.774], [6.798, 0.343, 19.222], [2.168, 2.002, 22.016], [1.474, 0.033, 18.452], [3.976, 5.574, 19.201], [3.916, 6.932, 23.836], [5.677, 1.994, 19.728], [9.17, 2.005, 22.016], [7.414, 2.982, 20.213], [7.283, 1.645, 15.738], [0.208, 8.962, 18.232], [3.918, 3.122, 22.306], [5.763, 3.043, 16.031], [10.169, 2.405, 12.081], [10.46, 6.35, 16.112], [2.168, 5.782, 23.409], [5.668, 4.537, 21.822], [3.918, 1.682, 23.832], [3.92, 9.74, 23.781], [2.28, 1.372, 19.697], [7.417, 1.683, 23.829], [9.166, 9.782, 21.821], [1.796, 3.181, 14.691], [5.692, 6.422, 19.955], [9.169, 4.532, 21.82], [0.418, 1.68, 23.835], [6.267, 9.894, 16.892], [9.151, 3.748, 19.232], [0.096, 8.314, 20.121], [9.168, 5.785, 23.403], [7.619, 5.445, 19.301], [0.419, 8.368, 22.303], [2.171, 4.531, 21.825], [8.478, 6.823, 15.581], [2.041, 4.497, 19.494], [7.999, 5.515, 13.859], [1.827, 1.3, 16.245], [2.762, 5.521, 14.15], [10.299, 6.634, 11.421], [5.465, 9.61, 13.82], [4.581, 6.365, 12.788], [3.503, 6.795, 17.283], [1.054, 4.44, 12.892], [8.841, 1.325, 13.928], [9.059, 2.232, 18.04], [6.853, 3.29, 11.867], [0.419, 0.164, 14.541], [5.874, 4.792, 13.184], [4.035, 4.181, 16.021], [8.121, 3.355, 13.69], [0.559, 2.842, 20.162], [3.938, 9.071, 17.266], [9.283, 4.917, 17.345]]}, "structure_after_r2SCAN": {"cell_angstrom": [10.5, 10.5, 29.0], "elements": "O O O O Si O O Si O Si O Si O O O O O Si Si O O Si Si Si O Si O O O Si O O O Si Si O O O Si O Si O O Si O Si O O Si O O O O O Si O O O O O O Si O Si Si O O O Si O O Si O O Hf O O O O O Hf O Hf Hf O O O Hf Hf O Hf Hf O O Hf Hf O O O O O O O O O Hf O O Hf Hf O O O O O O O Hf O O O Hf Hf Hf O Hf Hf O O O Hf O O O Hf O O O Hf O Hf O Hf O O Gd Gd La O O O La La Gd La O Gd O O O O O O O", "tags": "11101010110011101010101001111111010100000111000000000001100111001111000111221212221211212222211111112212122121221211212111211122221221122111212211111111111111111111", "positions_angstrom": [[2.595, 5.338, 11.541], [7.593, 7.887, 9.784], [2.92, 9.394, 14.506], [5.884, 2.443, 5.436], [1.329, 9.447, 14.052], [0.564, 1.267, 5.351], [7.138, 1.212, 12.524], [8.22, 1.629, 8.236], [9.1, 6.017, 8.984], [2.898, 5.858, 10.068], [4.979, 0.571, 7.202], [3.121, 4.092, 7.619], [6.4, 9.53, 11.304], [0.319, 8.781, 9.905], [8.296, 5.108, 11.417], [8.508, 2.124, 5.197], [8.897, 8.692, 11.852], [9.2, 8.319, 5.813], [1.507, 8.228, 8.939], [8.0, 7.351, 5.207], [5.62, 1.079, 9.628], [5.835, 0.018, 8.455], [7.371, 8.254, 11.367], [1.862, 1.843, 8.713], [3.276, 1.653, 5.567], [4.245, 8.013, 8.92], [8.566, 2.217, 9.762], [3.37, 4.762, 9.032], [4.108, 1.886, 15.053], [2.098, 4.97, 15.395], [10.45, 4.2, 10.285], [1.692, 6.668, 9.366], [7.012, 6.582, 7.484], [9.492, 5.528, 10.446], [3.934, 6.487, 6.106], [2.946, 8.938, 9.246], [9.583, 1.3, 7.433], [5.411, 6.386, 5.412], [4.66, 1.943, 6.386], [0.157, 7.94, 5.164], [6.974, 6.236, 5.883], [1.018, 8.94, 12.46], [3.086, 1.782, 9.753], [10.039, 2.587, 10.493], [1.915, 0.639, 7.622], [9.534, 1.0, 5.83], [1.792, 3.168, 7.751], [2.84, 7.321, 5.247], [8.152, 7.243, 8.445], [7.395, 0.229, 8.048], [2.162, 9.77, 5.361], [4.149, 7.168, 7.548], [7.429, 4.682, 5.565], [3.195, 5.057, 6.331], [1.643, 8.293, 5.744], [5.033, 3.274, 10.886], [4.214, 6.921, 10.177], [9.048, 9.944, 5.562], [7.467, 2.858, 7.478], [6.676, 7.135, 12.299], [4.531, 0.844, 11.889], [5.924, 10.631, 12.406], [4.41, 3.12, 7.475], [1.981, 0.748, 5.976], [4.491, 1.822, 10.552], [0.576, 1.709, 9.654], [5.497, 8.987, 8.749], [0.533, 8.358, 14.909], [7.337, 3.072, 5.87], [9.196, 7.953, 7.416], [1.437, 8.235, 7.341], [10.431, 8.3, 11.446], [1.284, 5.85, 16.526], [8.436, 8.436, 17.59], [1.405, 1.489, 22.932], [-0.347, 7.888, 23.356], [3.525, 1.431, 19.086], [1.409, 10.736, 21.347], [5.193, 7.871, 17.486], [4.906, 10.743, 21.344], [8.404, 1.49, 22.93], [4.906, 8.216, 21.545], [4.833, 10.344, 18.674], [4.905, 1.493, 22.928], [5.497, 3.24, 17.357], [6.166, 5.584, 15.626], [4.905, 2.966, 21.538], [4.665, 10.56, 15.35], [6.656, 9.33, 21.828], [6.656, 5.447, 23.301], [4.905, 6.742, 22.933], [-0.343, 4.075, 21.83], [3.157, 5.446, 23.304], [9.765, 6.378, 19.251], [7.218, 1.686, 17.267], [6.967, 6.987, 16.814], [3.662, 8.971, 19.568], [3.089, 3.842, 19.786], [1.588, 3.298, 17.8], [0.6, 8.284, 17.416], [-0.345, 5.445, 23.301], [8.406, 8.211, 21.535], [8.854, 11.117, 16.703], [6.658, 7.89, 23.355], [6.457, 8.946, 19.716], [6.656, 4.08, 21.827], [1.405, 8.208, 21.542], [9.97, 5.892, 14.272], [3.154, 9.328, 21.832], [8.412, 7.799, 19.47], [6.656, 10.697, 23.303], [-0.346, 10.695, 23.298], [6.164, 1.362, 19.07], [1.406, 2.958, 21.54], [0.888, 0.781, 18.197], [3.297, 6.485, 18.772], [3.153, 7.888, 23.36], [4.967, 2.996, 19.232], [8.407, 2.961, 21.54], [6.632, 4.03, 19.766], [6.8, 2.176, 15.37], [-0.484, 9.873, 17.846], [3.155, 4.079, 21.829], [5.348, 3.656, 15.391], [10.087, 2.425, 12.066], [9.958, 6.999, 15.959], [1.405, 6.739, 22.933], [4.905, 5.494, 21.346], [3.155, 2.638, 23.356], [3.157, 10.697, 23.305], [1.622, 2.204, 19.405], [6.654, 2.64, 23.353], [8.403, 10.739, 21.345], [1.239, 3.703, 14.77], [4.928, 7.291, 19.472], [8.406, 5.488, 21.344], [-0.345, 2.636, 23.359], [5.941, 10.521, 16.894], [8.467, 4.67, 18.929], [-0.701, 9.306, 19.705], [8.405, 6.741, 22.927], [6.907, 6.451, 18.899], [-0.344, 9.325, 21.827], [1.408, 5.487, 21.348], [8.089, 7.517, 15.23], [1.358, 5.389, 18.923], [7.776, 5.765, 13.842], [1.951, 1.783, 16.105], [2.388, 5.946, 14.114], [10.394, 6.62, 11.351], [5.678, 9.862, 13.798], [4.376, 6.203, 12.866], [2.786, 7.98, 16.88], [0.623, 4.723, 12.881], [8.893, 1.541, 14.166], [8.429, 3.116, 17.803], [6.998, 3.302, 11.85], [0.729, 0.43, 14.395], [5.605, 4.406, 13.405], [3.522, 4.399, 15.871], [8.356, 3.628, 13.694], [-0.202, 3.819, 19.732], [3.459, 10.233, 16.975], [8.621, 5.719, 17.063]]}, "run_times": ["melt and quench of 2 cells with the learned potential PET-MAD, 64 runs (164 atoms): 2,233 to 5,214 s each on 4 vCPUs (AMD EPYC, Intel Xeon).", "r²SCAN relaxation in VASP, 128 runs (164 atoms): 1,324 to 6,794 s each on 16 vCPUs (AMD EPYC, Intel Xeon).", "HSE06 single point in VASP, 4 runs (164 atoms): 1,535 to 2,508 s each on 16 vCPUs (AMD EPYC)."]}